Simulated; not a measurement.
{"formula": "CoPt", "space_group": "P4/mmm", "property": "pair of antisites", "of": {"defect": "Co and Pt on each other's sites", "charge": 0}, "method": {"name": "r²SCAN supercell, relaxed in a fixed cell", "program": "dft", "known_error": "It wasn't checked against measurement; in seven tests a larger cell changed it by up to 0.34 eV, and may change it by more where the two atoms aren't neighbours or leave their sites."}, "notes": ["Two nearby atoms of unlike elements, from among Co and Pt, were exchanged in a ferromagnetic supercell of 64 atoms that repeats every 10.6 Å, and all atoms were relaxed in the fixed cell.", "The values leave out spin–orbit coupling.", "The remaining notes are on the crystal's structure and ground state.", "r²SCAN puts the magnetic metals Cr, Fe and Co too low in energy beside many of their compounds, so one that has been made can seem unstable, most of all where that element is among its competing phases.", "r²SCAN can give a metal moments that are too large, or that the real one lacks, and can choose the wrong order."], "values": {"energy_to_exchange_two_nearby_atoms_eV": 0.51}, "structure": {"cell": {"a": 2.675, "c": 3.732}, "sites": [["Co", "1a", 0, 0, 0], ["Pt", "1d", 0.5, 0.5, 0.5]], "relaxed_in": "r²SCAN", "starting_structure": "a measured one from the Crystallography Open Database"}, "ground_state": {"method": "r²SCAN", "program": "dft", "energy_above_hull_meV_per_atom": 3, "magnetic_order": "ferromagnetic"}, "notes_on_the_results": {"notes": ["The pair is Co–Pt (2.66 Å), whose exchange takes 0.51 eV.", "The mean distance to the atoms that were nearest to each site goes from 2.66 to 2.70 Å with Pt on Co's site and from 2.66 to 2.62 Å with Co on Pt's site.", "The exchanged atoms' moments: Pt +0.4 μB, against +0.4 on its own site; Co +2.1 μB, against +2.2 on its own site. Each is counted in a sphere whose size follows the atom's shortest bond, so part of a change can come from that. It changes the crystal's net moment by −0.35 μB.", "A learned potential (PET-OMat) gave DFT its first guess, and found no other low minimum by pushing the atoms around this pair, leaving aside any in which it goes back."]}, "run_times": {"this_property": ["The learned potential PET-OMat, relaxations of a supercell with an antisite pair (64 atoms, 1 defect position): 27 s on 16 vCPUs (AMD EPYC).", "r²SCAN relaxation in a fixed cell, 2 runs (64 atoms, 16 k-points, spin-polarised, 4 steps): 17 to 67 min each on 16 vCPUs (AMD EPYC).", "r²SCAN single point, 2 runs (64 atoms, 16 k-points, spin-polarised): 18 to 26 min each on 16 vCPUs (Intel Xeon).", "r²SCAN single point, 2 runs (64 atoms, spin-polarised): 21 min (16 k-points) and 4.6 h (192 k-points) on 32 vCPUs.", "r²SCAN single point, 2 runs (2 atoms, spin-polarised): 5 s (512 k-points) and 28 s (6,144 k-points) on 4 vCPUs (Intel Xeon).", "r²SCAN single point, with its SCF unconverged (64 atoms, 16 k-points, spin-polarised): 23 min on 16 vCPUs (Intel Xeon).", "Together these used 199 vCPU-hours.", "Its runs, timed or not, include those on the perfect crystal."]}}